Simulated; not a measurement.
{"property": "XPS core-level shifts at a defect", "host": "β-Si₃N₄", "formula": "Si3N4", "space_group": "P6_3/m", "defect": "C on a site of Si next to Mg on a site of Si", "symbol": "C_Si–Mg_Si(0)", "charge": 0, "series": ["Core-level shifts of C in β-Si₃N₄", "Core-level shifts of Mg in β-Si₃N₄", "Core-level shifts of the host's atoms around a guest on a site of Si next to Mg on a site of Si in β-Si₃N₄"], "method": "Every value is calculated by DFT, and not measured, in the plane-wave PAW program VASP 6.6.1. The cell has 168 sites, on a lattice from r²SCAN in our DFT code, with one mean-value k-point, a cutoff of 410 eV and the PAW files C, Mg_GW, N and Si_GW. The start is the lowest state of this charge in an earlier search of many sites, shapes and spins, in r²SCAN and HSE06. Its relaxation is in the meta-GGA r²SCAN, as a closed shell. That state's bonds, charges and core levels are used to choose at most three atoms, within 5.5 Å of the defect. On that structure, r²SCAN, the screened hybrid HSE06 and the GGA PBEsol give each one's binding energy as the difference of two total energies (ΔSCF), without and with a whole core hole. Its electron leaves the cell, the valence electrons relax, and the atoms and the other core electrons are held. The hole has no spin, and there is no spin–orbit coupling. Such an energy holds a constant of the PAW file, so only its shift is given, from a reference in the same supercell. Our own code aligns each cell with the perfect one by its far atoms' core levels, and takes out the potential of a charged defect's images, as Kumagai and Oba's point charges (Phys. Rev. B 89, 195205) in the crystal's calculated static permittivity. Bader charges are from critic2, with the smooth valence density summed in the whole density's basins, so they can differ from all-electron ones. The warm-ups start from neutral atoms' density, which in a charged cell draws a harmless warning from VASP's mixer (BRMIX).", "definitions": "A positive shift is to a higher binding energy. It's that between two peaks of one sample, with one Fermi level, in the limit of few defects. A defect that moves the Fermi level also moves all the peaks together, which isn't counted. A charged defect's own potential is counted, with no screening by free carriers or by a nearby defect of the other sign. The initial-state part is from the Kohn–Sham core level in the ground state, and the screening part is the rest, which is negative where the electrons screen the hole better than at the reference. The final state is the one that an SCF with a closed shell reached, and there are no satellites, widths or intensities. Few atoms lie beside a dilute defect, so a shift doesn't show that its peak could be seen. A small v is a vacancy.", "lab_check": "This method missed its lab check, whose mark was a mean miss of 25%. On 36 shifts of a host's atom with one or two known bonds changed, r²SCAN's mean miss was 0.63 eV, or 56% of the measured shifts' mean size (59% in HSE06 and 52% in PBEsol). Of the 34 that were measured at 0.3 eV or more, it gave 33 the right sign and 1 almost no shift, but it gave the smaller shift of Si–H in silicon the wrong sign. All are lines of O, C, Si, Ge or As, so no metal's line was checked, and none was measured at a lone defect in a bulk crystal. They are of the same bond at a surface, at an interface or in a film, where its strain, screening and charge differ. Our shift was too large in 13 of the 14 where our defect was charged (mostly O–H), and too small in 15 of the 22 where it was neutral. On 6 shifts between two forms of a guest, mostly in heavily doped or implanted samples, r²SCAN's mean miss was 2.55 eV (89%), with every sign right. Most of that miss is from two shifts in SiO₂ between forms of opposite charge, which it made about 2.5 times too large.", "known_error": "In our tests in r²SCAN, a cell about twice as large moved 35 shifts at 16 charged defects by a mean 0.02 eV (1.5% of their mean size) and at most 0.08, and 12 shifts at 6 neutral ones by a mean 0.04 eV (6%) and at most 0.15, at a deep defect in silicon. A cutoff of 600 eV with harder PAW files for the light elements moved 20 shifts by a mean 0.01 eV (0.7%). Like atoms' core levels in the perfect cells differ by up to 0.04 eV, and mostly by under 0.01, so a shift of under 0.1 eV means little. Searching 61 defects again, with three times the random moves, found a lower state at 7 of their 183 stable charges (4%).", "notes": ["In our test on one pair of gas molecules, the frozen core of this PAW file for Mg made the Mg 2p shift 13% larger than all-electron ΔSCF's in PySCF."], "lines": [{"line": "C 1s", "atom": "C1", "which": "the defect's own C", "neighbours_in_r²SCAN": "3 N at 1.32 to 1.42 Å", "Bader_charge_in_r²SCAN_e": 1.64, "against": "the line of C_Si(0) in the same crystal", "shift_eV": {"r²SCAN": -1.01, "HSE06": -0.91, "PBEsol": -1.13}, "agreement_between_methods": "The three methods agree on the sign. They span 0.22 eV, or 22% of their mean size.", "parts_in_r²SCAN_eV": {"initial_state": -1.14, "screening": 0.13}, "alignment_and_images_included_in_r²SCAN_eV": -0.03, "reference_sites_in_r²SCAN": [{"neighbours": "4 N at 1.52 to 1.54 Å", "Bader_charge_e": 1.2}]}, {"line": "Mg 2p", "atom": "Mg2", "which": "the defect's own Mg", "neighbours_in_r²SCAN": "4 N at 1.93 to 2.07 Å", "Bader_charge_in_r²SCAN_e": 1.63, "against": "the line of Mg_Si(-2) in the same crystal", "shift_eV": {"r²SCAN": 1.93, "HSE06": 1.97, "PBEsol": 1.85}, "agreement_between_methods": "The three methods agree on the sign. They span 0.12 eV, or 6% of their mean size.", "parts_in_r²SCAN_eV": {"initial_state": 1.89, "screening": 0.04}, "alignment_and_images_included_in_r²SCAN_eV": 0.77, "reference_sites_in_r²SCAN": [{"neighbours": "4 N at 1.94 to 1.95 Å", "Bader_charge_e": 1.61}]}, {"line": "N 1s", "atom": "N3", "which": "the N whose bonds the defect changes most, or one of several such, which is on or near a site of its own, 1.3 Å from the nearest part of the defect", "neighbours_in_r²SCAN": "1 C at 1.32 Å, 1 Si at 1.73 Å and 1 Mg at 2.00 Å", "Bader_charge_in_r²SCAN_e": -1.81, "against": "the line of N on the same kind of site in the perfect crystal", "shift_eV": {"r²SCAN": -0.16, "HSE06": -0.17, "PBEsol": -0.19}, "shift_from_the_mean_line_of_all_its_sites_eV": {"r²SCAN": -0.05, "HSE06": -0.07, "PBEsol": -0.09}, "agreement_between_methods": "The three methods agree on the sign. They span 0.03 eV, or 17% of their mean size.", "parts_in_r²SCAN_eV": {"initial_state": -0.1, "screening": -0.06}, "alignment_and_images_included_in_r²SCAN_eV": -0.1, "reference_sites_in_r²SCAN": [{"is_this_atom's": true, "share": 0.75, "neighbours": "3 Si at 1.73 to 1.74 Å", "Bader_charge_e": -2.31, "shift_from_the_mean_eV": 0.1}, {"share": 0.25, "neighbours": "3 Si at 1.73 Å", "Bader_charge_e": -2.31, "shift_from_the_mean_eV": -0.3}]}], "structure_in_r²SCAN": {"shape": "One C lies 0.78 Å from a 4-fold site of Si, with 3 N at 1.32 to 1.42 Å. One Mg lies on a 4-fold site of Si, with 4 N at 1.93 to 2.07 Å. Those two atoms are 2.93 Å apart. Of the host's other atoms, these have drawn together: N–N from 2.91 to 1.59 Å.", "largest_force_eV_per_Å": 0.02, "triplet_above_the_closed_shell_at_this_structure_and_k_point_eV": 3.17, "nearest_and_most_shifted_atoms": {"columns": "atom, x, y and z (Å from the defect's middle), Bader charge (e), and initial-state shift (eV; C 1s, Mg 2p, N 1s and Si 2p) from its own site in the perfect crystal, or for one of the defect's own atoms from its reference", "rows": ["C1 -0.351 0.153 1.417 +1.64 -1.14", "Mg2 0.352 -0.153 -1.416 +1.63 +1.89", "N3 -0.045 0.791 0.305 -1.81 -0.10", "N4 -1.070 -1.055 1.376 -1.86 +1.24", "N5 0.009 0.702 2.674 -1.87 +1.17", "N6 -1.158 -1.340 -1.586 -2.28 -1.66", "N7 0.372 0.800 -3.135 -2.28 -1.68", "N8 1.919 -1.410 -0.939 -1.59 +1.95", "Si9 0.066 2.492 2.778 +3.08 +0.19", "Si10 0.057 2.489 -0.020 +3.08 -0.02", "Si11 -1.900 -1.723 2.802 +3.08 +0.16", "Si12 0.255 -0.246 4.162 +3.08 +0.38", "Si13 -1.884 -1.715 -0.153 +3.07 -0.28", "N14 1.935 -1.433 0.646 -1.51 +1.50", "N15 -0.738 3.082 1.388 -2.32 -0.24", "N16 3.056 1.112 -1.577 -2.32 +0.27", "Si17 0.302 -0.200 -4.457 +3.08 -0.63", "Si18 -1.895 -1.751 -3.019 +3.09 -0.68"]}, "references": {"C_Si(0)": "One C lies on a 4-fold site of Si, with 4 N at 1.52 to 1.54 Å.", "Mg_Si(-2)": "One Mg lies on a 4-fold site of Si, with 4 N at 1.94 to 1.95 Å."}, "primitive_cell_Å": ["0.0000 0.0000 -2.9061", "3.8027 -6.5865 0.0000", "-7.6055 0.0000 0.0000"], "supercell_matrix": [[0, 2, 1], [0, 1, -1], [-4, -1, 0]], "nearest_image_Å": 13.2}, "run_times": ["r²SCAN relaxation in VASP, with core levels and a triplet's single point, 2 runs (168 atoms): 904 to 1,051 s each on 16 vCPUs (AMD EPYC, Intel Xeon).", "r²SCAN relaxation of the perfect cell in VASP, with core levels and Bader charges (168 atoms): 447 s on 16 vCPUs (AMD EPYC).", "r²SCAN relaxation in VASP, with core levels, a triplet's single point and Bader charges (168 atoms): 821 s on 16 vCPUs (AMD EPYC).", "r²SCAN single point in VASP, and its Bader charges in critic2, 4 runs (168 atoms): 226 to 297 s each on 16 vCPUs (AMD EPYC, Intel Xeon).", "r²SCAN single points without a core hole and with each, in VASP, from a semilocal warm-up, 4 runs (168 atoms): 730 to 1,512 s each on 16 vCPUs (AMD EPYC, Intel Xeon).", "HSE06 single point without a core hole, in VASP, from a semilocal warm-up, 4 runs (168 atoms): 684 to 850 s each on 16 vCPUs (AMD EPYC, Intel Xeon).", "HSE06 single point with a core hole, in VASP, from a semilocal warm-up, 7 runs (168 atoms): 709 to 1,257 s each on 16 vCPUs (AMD EPYC, Intel Xeon).", "PBEsol single points without a core hole and with each, in VASP, from a semilocal warm-up, 4 runs (168 atoms): 170 to 531 s each on 16 vCPUs (AMD EPYC, Intel Xeon).", "PBEsol single point without a core hole, in VASP, from a semilocal warm-up (168 atoms): 168 s on 16 vCPUs (AMD EPYC)."]}